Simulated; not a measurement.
{"formula": "KBeCl3", "space_group": "C2/m", "property": "effective masses", "method": {"name": "r²SCAN+rVV10 without spin–orbit coupling or phonons, as the bare bands' conductivity masses, averaged over each edge's carriers at 300 K", "program": "The DFT code and BoltzTraP2 26.3.1", "known_error": "We have no test on bands as narrow as its holes', whose masses depend strongly on the functional, and whose real carriers often hop as small polarons, while in our tests the electrons' masses of 12 semiconductors were 8% off HSE06's."}, "notes": ["A carrier's mass is the harmonic mean over directions.", "The distance to the next band is the least at one k-point, among the states within 0.1 eV of the edge.", "Coordinates of k are in the reciprocal axes of the conventional cell.", "The remaining notes are on the crystal's structure and ground state.", "The gap of a halide in r²SCAN+rVV10 is typically 25 to 35% too narrow, by our tests."], "caution": "The crystal's structure or ground state is in some doubt; see the notes after the results.", "values": {"electron_mass_mₑ": 0.44, "electron_masses_by_direction_mₑ": {"at 6° from a": 0.43, "at 6° from the normal to the ab plane": 0.44, "along b": 0.45}, "electron_density_of_states_mass_mₑ": 0.43, "effective_density_of_conduction_states_at_300_K_per_cm3": 7.2e+18, "conduction_bottom_at": "Γ", "distance_to_the_next_conduction_band_eV": 0.33, "hole_mass_mₑ": 4.4, "hole_masses_by_direction_mₑ": {"at 15° from c": 3.3, "along b": 4.1, "at 15° from the normal to the bc plane": 7.7}, "hole_density_of_states_mass_mₑ": 11, "effective_density_of_valence_states_at_300_K_per_cm3": 9.4e+20, "valence_top_at": "near k = (0.08, 0.46, 0.45)", "distance_to_the_next_valence_band_eV": 0.0}, "structure": {"cell": {"a": 10.739, "b": 8.68, "c": 5.028, "beta": 92.1}, "sites": [["K", "4i", 0.1809, 0, 0.7346], ["Be", "4g", 0, 0.3414, 0], ["Cl", "4i", 0.3988, 0, 0.2132], ["Cl", "8j", 0.1136, 0.2156, 0.23]], "relaxed_in": "r²SCAN+rVV10", "starting_structure": "a calculated one from the Alexandria database"}, "ground_state": {"method": "r²SCAN+rVV10", "program": "dft", "energy_above_hull_meV_per_atom": 0, "magnetic_order": "none"}, "notes_on_the_results": {"notes": ["The remaining notes are on the crystal's structure and ground state.", "Learned potentials relaxed some other structures of this formula and put them higher, and DFT didn't calculate them, so one may still be lower."]}, "run_times": {"this_property": ["r²SCAN+rVV10 single point with band energies, 5 runs (10 atoms, 48 k-points): from 6 s (bands at 66 k-points) to 11 s (bands at 320 k-points) on 16 vCPUs (Intel Xeon), summing to 37 s.", "r²SCAN+rVV10 single point with band energies, 2 runs (10 atoms, 48 k-points): 6 s (bands at 1 k-point) and 10 s (bands at 19 k-points) on 4 vCPUs (Intel Xeon).", "BoltzTraP2, band interpolation and Boltzmann transport (10 atoms, 9 bands, 606 irreducible k-points): 38 s on 4 vCPUs (AMD EPYC).", "Together these used 13 vCPU-minutes."]}}